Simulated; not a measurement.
{"formula": "CaSe", "space_group": "Fm-3m", "property": "an insulator's quasiparticle gap, as photoemission measures it", "method": {"name": "a repeat of G₀W₀, starting from the crystal as relaxed in r²SCAN+rVV10", "program": "VASP 6.6.1", "settings": {"start": "r²SCAN"}, "as_run": ["G₀W₀ was repeated only on a coarser k-mesh and with the smaller bases, with no estimate of the repeat's own error. The corrections for finer meshes and for the largest basis are our DFT code's in both results, and are unchecked."], "by_quantity": ["band gap, least direct gap: G₀W₀ from r²SCAN"], "the_first_calculation_in_general": "One step of many-body perturbation theory corrects a starting functional's band edges for screened exchange and correlation. Excitons, phonons and spin–orbit coupling, which usually lower absorption edges, are left out. Started from r²SCAN it averaged 0.1 eV above 24 simple solids' measured gaps, and started from HSE06 0.3, scattering by 0.2. From r²SCAN, shallow filled d levels left gaps too narrow, by 1.4 eV in CuCl and 0.5 in ZnO, probably partly because our basis is incomplete. Our DFT code calculates the quasiparticle levels. Our own scripts extrapolate them in plane waves and k-points, interpolate the corrections onto the crystal's denser bands, and for heavy atoms may estimate spin–orbit coupling from its effect in r²SCAN."}, "notes": ["VASP repeated G₀W₀ from r²SCAN on the ground state's structure, with its own PAW files, on 64 k-points. VASP also repeated the runs that extrapolate the basis, up to a cutoff of 400 eV in the screening, on a coarse mesh. The corrections for finer meshes and higher cutoffs are our DFT code's."], "caution": "Some of these results are doubtful; see the notes after them.", "structure": {"cell": {"a": 5.909}, "sites": [["Ca", "4a", 0, 0, 0], ["Se", "4b", 0.5, 0.5, 0.5]], "relaxed_in": "r²SCAN+rVV10", "starting_structure": "a measured one from the Crystallography Open Database"}, "values": {"band_gap_by_G₀W₀_from_r²SCAN_in_eV": 4.07, "least_direct_gap_by_G₀W₀_from_r²SCAN_in_eV": 5.1, "excess_of_the_least_direct_gap_over_the_band_gap_by_G₀W₀_from_r²SCAN_in_eV": 1.03}, "notes_on_the_results": {"notes": ["Band gap by G₀W₀: 4.07 eV with VASP's runs in place of those of our DFT code, against 4.00 from our DFT code alone. The least direct gap is 5.10 eV, against 5.03.", "G₀W₀ was repeated only on a coarser k-mesh and with the smaller bases, with no estimate of the repeat's own error. The corrections for finer meshes and for the largest basis are our DFT code's in both results, and are unchecked."]}, "run_times": {"this_calculation": ["VASP, G₀W₀@r²SCAN quasiparticle energies with their ground state, 4 runs (2 atoms): from 26 s (2×2×2 k-mesh, 128 bands, 100 eV screening cutoff) to 2.0 min (2×2×2 k-mesh, 960 bands, 400 eV screening cutoff) on 16 vCPUs (AMD EPYC), summing to 5.4 min."]}}